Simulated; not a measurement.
{"series": "Guests making the same hops into vacancies of amorphous Ta₄N₅: hop 3, between sites of Ta", "what_changes": "the guest", "about": "These values are gathered from the members' own records, and the series may have further members that aren't given here. A pair of members is compared in the methods that have both. The methods disagree on it if two put it in opposite orders, each by more than any stated margin, and it's otherwise too close to tell if one is within that margin. Signs are counted likewise. A percentage is null where the mean size is within the margin. Agreement between methods doesn't show that they're right.", "quantities": [{"quantity": "the energy of putting the guest on that site, against both elements, in eV", "methods_and_checks": ["Plane-wave PAW DFT, on paths that a learned potential proposed, in cells of 100 to 120 atoms that learned potentials quenched. The other methods are single points on them, and PBEsol's and RPBE's are scaled to their own volumes. This sort of host hasn't been checked. In metallic glasses, changes between guests in the main method's mean activation over the host's own atom missed those in measured activation energies of diffusion by 105% of their size. Sites differ, and one guest's barriers in one host scatter by a median 60% of their mean."], "members": [{"member": "Li", "r²SCAN": 0.08, "PBEsol": 0.53, "RPBE": 0.05}, {"member": "Be", "r²SCAN": 0.68, "PBEsol": 0.94, "RPBE": 0.64}, {"member": "B", "note": "With no vacancy beside it, the guest slid 1.0 Å off the site.", "r²SCAN": 0.93, "PBEsol": 1.05, "RPBE": 0.7}, {"member": "Na", "r²SCAN": 1.51, "PBEsol": 2.04, "RPBE": 1.62}, {"member": "Mg", "r²SCAN": 0.54, "RPBE": 0.62}, {"member": "Si", "r²SCAN": 1.08, "PBEsol": 1.1, "RPBE": 0.95}, {"member": "P", "r²SCAN": 1.93, "PBEsol": 1.79, "RPBE": 1.78}, {"member": "K", "note": "With no vacancy beside it, the guest slid 3.4 Å off the site.", "r²SCAN": 2.14, "PBEsol": 2.5, "RPBE": 2.45}, {"member": "Ti", "r²SCAN": -1.17, "PBEsol": -1.08, "RPBE": -1.06}, {"member": "V", "r²SCAN": -0.02, "RPBE": 0.11}, {"member": "Cr"}, {"member": "Mn"}, {"member": "Fe"}, {"member": "Co"}, {"member": "Ni"}, {"member": "Cu", "r²SCAN": 1.95, "PBEsol": 2.24, "RPBE": 1.94}, {"member": "Zn", "r²SCAN": 2.24, "PBEsol": 2.47, "RPBE": 2.25}, {"member": "Ga", "r²SCAN": 1.98, "PBEsol": 2.15, "RPBE": 1.94}, {"member": "Ge", "r²SCAN": 2.75, "PBEsol": 2.65, "RPBE": 2.54}, {"member": "Y", "r²SCAN": -0.18, "PBEsol": -0.24, "RPBE": -0.21}, {"member": "Zr", "PBEsol": -0.83, "RPBE": -0.78}, {"member": "Nb", "PBEsol": 0.1, "RPBE": 0.09}, {"member": "Mo", "r²SCAN": 1.48, "PBEsol": 1.42, "RPBE": 1.36}, {"member": "Ru", "r²SCAN": 2.46, "PBEsol": 2.64, "RPBE": 2.38}, {"member": "Rh", "r²SCAN": 2.43, "PBEsol": 2.58, "RPBE": 2.28}, {"member": "Pd", "note": "With no vacancy beside it, the guest slid 1.3 Å off the site.", "r²SCAN": 1.82, "PBEsol": 2.15, "RPBE": 1.71}, {"member": "Ag", "r²SCAN": 3.15, "PBEsol": 3.34, "RPBE": 3.07}, {"member": "In", "r²SCAN": 3.67, "PBEsol": 3.82, "RPBE": 3.75}, {"member": "Sn", "r²SCAN": 4.05, "PBEsol": 4.08, "RPBE": 3.97}, {"member": "Sb", "r²SCAN": 5.13, "PBEsol": 4.85, "RPBE": 4.84}, {"member": "La", "r²SCAN": 1.42, "PBEsol": 1.24, "RPBE": 1.2}, {"member": "Hf", "r²SCAN": -0.92, "PBEsol": -0.9, "RPBE": -0.82}, {"member": "W", "r²SCAN": 1.72, "PBEsol": 1.59, "RPBE": 1.56}, {"member": "Re", "r²SCAN": 2.52, "PBEsol": 2.46, "RPBE": 2.4}, {"member": "Ir", "r²SCAN": 3.05, "PBEsol": 3.16, "RPBE": 2.86}, {"member": "Pt", "r²SCAN": 2.64, "PBEsol": 2.77, "RPBE": 2.5}, {"member": "Au", "note": "With no vacancy beside it, the guest slid 1.5 Å off the site.", "r²SCAN": 3.13, "PBEsol": 3.25, "RPBE": 2.9}, {"member": "Bi", "r²SCAN": 4.97, "PBEsol": 4.84, "RPBE": 4.6}]}, {"quantity": "the guest's binding to the vacancy, positive where they attract, in eV", "methods_and_checks": ["Plane-wave PAW DFT, on paths that a learned potential proposed, in cells of 100 to 120 atoms that learned potentials quenched. The other methods are single points on them, and PBEsol's and RPBE's are scaled to their own volumes. This sort of host hasn't been checked. In metallic glasses, changes between guests in the main method's mean activation over the host's own atom missed those in measured activation energies of diffusion by 105% of their size. Sites differ, and one guest's barriers in one host scatter by a median 60% of their mean."], "members": [{"member": "Li", "note": "The guest's places with and without the vacancy are 2.1 Å apart, so the difference between two sites would count as binding."}, {"member": "Be", "note": "The guest's places with and without the vacancy are 1.5 Å apart, so the difference between two sites might count as binding."}, {"member": "B", "note": "The guest's places with and without the vacancy are 1.2 Å apart, so the difference between two sites might count as binding."}, {"member": "Na", "note": "The guest's places with and without the vacancy are 1.9 Å apart, so the difference between two sites would count as binding."}, {"member": "Mg", "note": "The guest's places with and without the vacancy are 2.1 Å apart, so the difference between two sites would count as binding."}, {"member": "Si", "PBEsol": -0.04, "RPBE": -0.17}, {"member": "P", "r²SCAN": -0.03, "PBEsol": 0.02}, {"member": "K", "note": "The guest's places with and without the vacancy are 3.3 Å apart, so the difference between two sites would count as binding."}, {"member": "Ti", "note": "Its record lists a doubt.", "r²SCAN": -0.23, "RPBE": -0.21}, {"member": "V", "r²SCAN": -0.49, "PBEsol": -0.48, "RPBE": -0.43}, {"member": "Cr"}, {"member": "Mn"}, {"member": "Fe"}, {"member": "Co"}, {"member": "Ni"}, {"member": "Cu", "note": "The guest's places with and without the vacancy are 2.5 Å apart, so the difference between two sites would count as binding."}, {"member": "Zn", "note": "The guest's places with and without the vacancy are 2.4 Å apart, so the difference between two sites would count as binding."}, {"member": "Ga", "note": "The guest's places with and without the vacancy are 1.9 Å apart, so the difference between two sites would count as binding."}, {"member": "Ge", "r²SCAN": -0.06, "PBEsol": -0.1}, {"member": "Y", "note": "The guest's places with and without the vacancy are 2.5 Å apart, so the difference between two sites would count as binding."}, {"member": "Zr", "note": "The pair falls from its start with hardly any barrier, so that is no resting place."}, {"member": "Nb", "r²SCAN": -0.13, "PBEsol": -0.14, "RPBE": -0.14}, {"member": "Mo", "r²SCAN": -0.51, "PBEsol": -0.37, "RPBE": -0.39}, {"member": "Ru", "PBEsol": -0.68, "RPBE": -0.71}, {"member": "Rh", "note": "Its record lists a doubt.", "PBEsol": -0.4, "RPBE": -0.3}, {"member": "Pd", "note": "The guest's places with and without the vacancy are 1.2 Å apart, so the difference between two sites might count as binding."}, {"member": "Ag", "r²SCAN": -0.51, "PBEsol": -0.58, "RPBE": -0.44}, {"member": "In", "note": "The guest's places with and without the vacancy are 2.3 Å apart, so the difference between two sites would count as binding."}, {"member": "Sn", "r²SCAN": 0.52, "RPBE": 0.57}, {"member": "Sb", "note": "Its record lists a doubt.", "PBEsol": 0.68, "RPBE": 0.75}, {"member": "La", "note": "The guest's places with and without the vacancy are 1.5 Å apart, so the difference between two sites might count as binding."}, {"member": "Hf", "PBEsol": 0.05, "RPBE": 0.18}, {"member": "W", "r²SCAN": -0.29, "PBEsol": -0.15, "RPBE": -0.21}, {"member": "Re", "r²SCAN": -0.42, "RPBE": -0.28}, {"member": "Ir", "note": "Its record lists a doubt.", "PBEsol": -0.35, "RPBE": -0.3}, {"member": "Pt", "note": "Its record lists a doubt.", "r²SCAN": 0.48, "RPBE": 0.37}, {"member": "Au", "note": "The guest's places with and without the vacancy are 1.4 Å apart, so the difference between two sites might count as binding."}, {"member": "Bi", "note": "The guest's places with and without the vacancy are 1.2 Å apart, so the difference between two sites might count as binding."}]}, {"quantity": "the hop's barrier, in eV", "methods_and_checks": ["Plane-wave PAW DFT, on paths that a learned potential proposed, in cells of 100 to 120 atoms that learned potentials quenched. The other methods are single points on them, and PBEsol's and RPBE's are scaled to their own volumes. This sort of host hasn't been checked. In metallic glasses, changes between guests in the main method's mean activation over the host's own atom missed those in measured activation energies of diffusion by 105% of their size. Sites differ, and one guest's barriers in one host scatter by a median 60% of their mean."], "members": [{"member": "Li", "note": "From both sites the guest relaxed to within 1 Å of one place, so it makes no hop between them."}, {"member": "Be", "note": "From both sites the guest relaxed to within 1 Å of one place, so it makes no hop between them."}, {"member": "B", "note": "From both sites the guest relaxed to within 1 Å of one place, so it makes no hop between them."}, {"member": "Na", "note": "From both sites the guest relaxed to within 1 Å of one place, so it makes no hop between them."}, {"member": "Mg", "note": "From both sites the guest relaxed to within 1 Å of one place, so it makes no hop between them."}, {"member": "Si", "r²SCAN": 0.18, "PBEsol": 0.11, "RPBE": 0.21}, {"member": "P", "r²SCAN": 1.09, "PBEsol": 0.94, "RPBE": 1.08}, {"member": "K", "note": "From both sites the guest relaxed to within 1 Å of one place, so it makes no hop between them."}, {"member": "Ti", "note": "Its record lists a doubt.", "r²SCAN": 0.31, "PBEsol": 0.31, "RPBE": 0.34}, {"member": "V", "r²SCAN": 0.29, "PBEsol": 0.7, "RPBE": 0.53}, {"member": "Cr"}, {"member": "Mn"}, {"member": "Fe"}, {"member": "Co"}, {"member": "Ni"}, {"member": "Cu", "note": "From both sites the guest relaxed to within 1 Å of one place, so it makes no hop between them."}, {"member": "Zn", "note": "From both sites the guest relaxed to within 1 Å of one place, so it makes no hop between them."}, {"member": "Ga", "note": "From both sites the guest relaxed to within 1 Å of one place, so it makes no hop between them."}, {"member": "Ge", "r²SCAN": 0.63, "PBEsol": 0.43, "RPBE": 0.62}, {"member": "Y", "note": "From both sites the guest relaxed to within 1 Å of one place, so it makes no hop between them."}, {"member": "Zr", "note": "The guest hardly rests at its start, as its path rises by under 0.05 eV, on the band or in the single points."}, {"member": "Nb", "r²SCAN": 0.5, "PBEsol": 0.52, "RPBE": 0.62}, {"member": "Mo", "r²SCAN": 0.7, "PBEsol": 0.72, "RPBE": 0.85}, {"member": "Ru", "RPBE": 1.03}, {"member": "Rh", "note": "Its record lists a doubt.", "PBEsol": 0.92, "RPBE": 0.82}, {"member": "Pd", "r²SCAN": 0.9, "PBEsol": 0.93, "RPBE": 0.96}, {"member": "Ag", "note": "From both sites the guest relaxed to within 1 Å of one place, so it makes no hop between them."}, {"member": "In", "note": "From both sites the guest relaxed to within 1 Å of one place, so it makes no hop between them."}, {"member": "Sn", "r²SCAN": 0.42, "RPBE": 0.46}, {"member": "Sb", "note": "Its record lists a doubt.", "PBEsol": 0.14}, {"member": "La", "note": "Its record lists a doubt.", "PBEsol": 0.13, "RPBE": 0.0}, {"member": "Hf", "r²SCAN": 0.09, "RPBE": 0.21}, {"member": "Ta", "r²SCAN": 0.69, "PBEsol": 0.67, "RPBE": 0.8}, {"member": "W", "PBEsol": 0.9, "RPBE": 1.04}, {"member": "Re", "r²SCAN": 1.2, "PBEsol": 1.08, "RPBE": 1.34}, {"member": "Ir", "note": "Its record lists a doubt.", "PBEsol": 1.27, "RPBE": 1.49}, {"member": "Pt", "note": "Its record lists a doubt.", "r²SCAN": 2.26, "PBEsol": 1.7, "RPBE": 1.98}, {"member": "Au", "note": "From both sites the guest relaxed to within 1 Å of one place, so it makes no hop between them."}, {"member": "Bi", "note": "From both sites the guest relaxed to within 1 Å of one place, so it makes no hop between them."}]}, {"quantity": "the energy of forming the vacancy beside the guest and making the hop, over that for the host's own atom, in eV", "methods_and_checks": ["Plane-wave PAW DFT, on paths that a learned potential proposed, in cells of 100 to 120 atoms that learned potentials quenched. The other methods are single points on them, and PBEsol's and RPBE's are scaled to their own volumes. This sort of host hasn't been checked. In metallic glasses, changes between guests in the main method's mean activation over the host's own atom missed those in measured activation energies of diffusion by 105% of their size. Sites differ, and one guest's barriers in one host scatter by a median 60% of their mean."], "members": [{"member": "Li", "note": "From both sites the guest relaxed to within 1 Å of one place, so it makes no hop between them."}, {"member": "Be", "note": "From both sites the guest relaxed to within 1 Å of one place, so it makes no hop between them."}, {"member": "B", "note": "From both sites the guest relaxed to within 1 Å of one place, so it makes no hop between them."}, {"member": "Na", "note": "From both sites the guest relaxed to within 1 Å of one place, so it makes no hop between them."}, {"member": "Mg", "note": "From both sites the guest relaxed to within 1 Å of one place, so it makes no hop between them."}, {"member": "Si", "r²SCAN": -0.39, "PBEsol": -0.52, "RPBE": -0.42}, {"member": "P", "r²SCAN": 0.43, "PBEsol": 0.25, "RPBE": 0.41}, {"member": "K", "note": "From both sites the guest relaxed to within 1 Å of one place, so it makes no hop between them."}, {"member": "Ti", "note": "Its record lists a doubt.", "r²SCAN": -0.15, "PBEsol": -0.1, "RPBE": -0.25}, {"member": "V", "r²SCAN": 0.09, "PBEsol": 0.5, "RPBE": 0.16}, {"member": "Cr"}, {"member": "Mn"}, {"member": "Fe"}, {"member": "Co"}, {"member": "Ni"}, {"member": "Cu", "note": "From both sites the guest relaxed to within 1 Å of one place, so it makes no hop between them."}, {"member": "Zn", "note": "From both sites the guest relaxed to within 1 Å of one place, so it makes no hop between them."}, {"member": "Ga", "note": "From both sites the guest relaxed to within 1 Å of one place, so it makes no hop between them."}, {"member": "Ge", "r²SCAN": 0.01, "PBEsol": -0.14, "RPBE": -0.11}, {"member": "Y", "note": "From both sites the guest relaxed to within 1 Å of one place, so it makes no hop between them."}, {"member": "Zr", "note": "The guest hardly rests at its start, as its path rises by under 0.05 eV, on the band or in the single points."}, {"member": "Nb", "r²SCAN": -0.06, "PBEsol": -0.02, "RPBE": -0.04}, {"member": "Mo", "r²SCAN": 0.52, "PBEsol": 0.41, "RPBE": 0.45}, {"member": "Ru", "r²SCAN": 1.1, "PBEsol": 0.9, "RPBE": 0.93}, {"member": "Rh", "note": "Its record lists a doubt.", "r²SCAN": 0.52, "PBEsol": 0.64, "RPBE": 0.32}, {"member": "Pd", "note": "The guest's places with and without the vacancy are 1.2 Å apart, so the difference between two sites might count as binding."}, {"member": "Ag", "note": "From both sites the guest relaxed to within 1 Å of one place, so it makes no hop between them."}, {"member": "In", "note": "From both sites the guest relaxed to within 1 Å of one place, so it makes no hop between them."}, {"member": "Sn", "PBEsol": -0.88, "RPBE": -0.91}, {"member": "Sb", "note": "Its record lists a doubt.", "r²SCAN": -1.21, "PBEsol": -1.21, "RPBE": -1.35}, {"member": "La", "note": "The guest's places with and without the vacancy are 1.5 Å apart, so the difference between two sites might count as binding."}, {"member": "Hf", "r²SCAN": -0.82, "PBEsol": -0.61, "RPBE": -0.76}, {"member": "W", "r²SCAN": 0.49, "PBEsol": 0.38, "RPBE": 0.45}, {"member": "Re", "r²SCAN": 0.92, "PBEsol": 0.68, "RPBE": 0.82}, {"member": "Ir", "note": "Its record lists a doubt.", "PBEsol": 0.94, "RPBE": 0.99}, {"member": "Pt", "note": "Its record lists a doubt.", "r²SCAN": 1.1, "PBEsol": 1.14, "RPBE": 0.81}, {"member": "Au", "note": "From both sites the guest relaxed to within 1 Å of one place, so it makes no hop between them."}, {"member": "Bi", "note": "From both sites the guest relaxed to within 1 Å of one place, so it makes no hop between them."}]}]}